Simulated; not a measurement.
{"formula": "BaSn2S5", "space_group": "Pccn", "property": "the gap in a hybrid made for molecules, with unscreened exchange at long range", "method": {"name": "a long-range corrected hybrid, starting from the crystal as relaxed in r²SCAN+rVV10", "program": "dft", "settings": {"hybrid": "LC-wPBE"}, "run_in": "LC-ωPBE", "as_run": ["The DFT code calculated the crystal as relaxed in r²SCAN+rVV10, with no atom moved, in LC-ωPBE, which has no exact exchange at short range and 100% at long range, on PBE."], "in_general": "CAM-B3LYP (Yanai et al., 2004) and LC-ωPBE (Vydrov and Scuseria, 2006) lack a crystal's screening. Spin–orbit coupling and zero-point motion are left out. Allowing for those, in our tests CAM-B3LYP's gaps were 1 to 3 eV too wide in semiconductors and main-group oxides, and LC-ωPBE's 4 to 5, reaching 5 and 7 with partly filled d shells. CAM-B3LYP was within about 1 eV in alkali halides and alkaline-earth fluorides. The DFT code gives the levels and the moments. Our own scripts find the band edges, taking levels between the k-mesh's points from a like hybrid of shorter range."}, "notes": ["The DFT code calculated the crystal as relaxed in r²SCAN+rVV10, with no atom moved, in LC-ωPBE, which has no exact exchange at short range and 100% at long range, on PBE."], "structure": {"cell": {"a": 6.673, "b": 10.693, "c": 11.352}, "sites": [["Ba", "4c", 0.25, 0.25, 0.1979], ["Sn", "8e", 0.2463, 0.5597, 0.4716], ["S", "4d", 0.25, 0.75, 0.3438], ["S", "8e", 0.0499, 0.5287, 0.6505], ["S", "8e", 0.0708, 0.1357, 0.4364]], "relaxed_in": "r²SCAN+rVV10", "starting_structure": "a measured one from the Crystallography Open Database"}, "values": {"band_gap_by_LC-ωPBE_in_eV": 7.25}, "notes_on_the_results": {"notes": ["Band gap (LC-ωPBE): 7.25 eV, indirect, from the zone-boundary point k = (0, 0.5, 0) to Γ. At their nearest, the two edges' k-points lie 0.29 Å⁻¹ apart. The least direct gap is 7.35 eV, at Γ. r²SCAN+rVV10's own gap is 1.97 eV, from a point near k = (0, 0, 0.39) to Γ, and its least direct gap is 2.04 eV. Here k is in the reciprocal axes of the conventional cell."]}, "run_times": {"this_calculation": ["LC-ωPBE single point (32 atoms, 12 k-points): 95 s on 32 vCPUs (AMD EPYC).", "The DFT code, double-range-separated hybrid single point with band energies (32 atoms, 12 k-points, bands at 8 k-points): 3.8 min on 32 vCPUs (AMD EPYC).", "Together these used 2.9 vCPU-hours."]}}